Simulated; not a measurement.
{"formula": "LiPuOTe", "space_group": "P4/nmm", "property": "electric field gradients and quadrupole couplings", "method": {"name": "r²SCAN", "program": "dft", "known_error": "In our tests on 74 crystals, none a known magnet or with a U, 83 quadrupole couplings lay typically 10% from the measured ones, but small ones can be far off, and in four salts with nearly degenerate d orbitals Fe's Mössbauer splittings were mostly 1.6 to 3 times too large."}, "notes": ["The gradients are for atoms at rest. Vzz is the tensor's principal value of largest size. A coupling is the size of eQVzz/h, for the isotope's tabulated quadrupole moment Q (Stone, IAEA, INDC(NDS)-0833, 2021).", "Spin–orbit coupling is left out, which can move the gradients at and beside Pu and Te. In our tests it moved some heavy elements' by next to nothing, and Bi's in Bi₂Se₃ by over half.", "The remaining notes are on the crystal's structure and ground state.", "A partly filled 5f shell has several states in r²SCAN, and a calculation can end in one that is up to 0.1 eV per atom above the lowest, with another gap and another ranking of the magnetic orders.", "r²SCAN puts the filled 5f levels of plutonium too high and the empty ones too low, so the real gap may be much wider than r²SCAN's.", "r²SCAN can choose the wrong magnetic order, or give one to a crystal that really has none."], "caution": "The crystal's structure or ground state is in some doubt; see the notes after the results.", "structure": {"origin_choice": 2, "cell": {"a": 4.123, "c": 9.617}, "sites": [["Li", "2a", 0.75, 0.25, 0], ["Pu", "2c", 0.25, 0.25, 0.3808], ["O", "2b", 0.75, 0.25, 0.5], ["Te", "2c", 0.25, 0.25, 0.8133]], "relaxed_in": "r²SCAN", "starting_structure": "a calculated one from the Alexandria database"}, "values": {"sites": {"Li": {"Vzz_1e21_V_per_m2": -0.05, "asymmetry": 0.24, "Vzz_axis": "along c", "isotope": "7Li", "quadrupole_coupling_size_MHz": 0.049, "highest_NQR_line_MHz": 0.025}, "Pu": {"Vzz_1e21_V_per_m2": null}, "O": {"Vzz_1e21_V_per_m2": 1.06, "asymmetry": 0.16, "isotope": "17O", "quadrupole_coupling_size_MHz": 0.654, "highest_NQR_line_MHz": 0.195}, "Te": {"Vzz_1e21_V_per_m2": 3.26, "asymmetry": 0.18}}}, "ground_state": {"method": "r²SCAN", "program": "dft", "energy_above_hull_meV_per_atom": 31, "magnetic_order": "ferromagnetic", "kind_of_order_is_decided_in_this_method": false}, "notes_on_the_results": {"notes": ["In 10²¹ V/m², Vzz comes out as −14.3 (asymmetry 0.20) at Pu. That isn't given as a value, since the f shell may be partly filled, and this calculation can't be relied on for which of its orbitals are filled.", "The gradients are those of the magnetic state, whose order, uneven filling of the orbitals or slight distortion can give a site a gradient or an asymmetry that the structure's symmetry forbids. Where it makes a site's atoms differ, the largest is given. Vzz runs from −0.050 to −0.049 at Li and from +0.81 to +1.06 at O. An NQR line leaves out the hyperfine field of that order, which would split it.", "The remaining notes are on the crystal's structure and ground state.", "The ground state's moments on plutonium are the spins alone, without the orbital moments that spin–orbit coupling brings. The real moments on plutonium, and their order, may be quite different, or they may vanish.", "The magnetic order is undecided, since an order that lay near or below parallel spins in rougher runs has no final run on this structure.", "The ground state's band edges weren't searched for again with spin–orbit coupling, so its gap with that may be too wide."]}, "run_times": {"this_property": ["r²SCAN single point with electric field gradients (32 atoms, 60 k-points, spin-polarised): 3.9 min on 16 vCPUs (Intel Xeon)."]}}